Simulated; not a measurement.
{"formula": "Sc4Mg3Ga", "space_group": "P4/mmm", "property": "plasma frequency and Fermi velocity", "method": {"name": "r²SCAN", "program": "The DFT code and BoltzTraP2 26.3.1", "known_error": "In our tests on 28 metals, its plasma frequencies missed the measured ones by 13% in the median and were mostly too high, most of all in the magnets Fe and FeSn, at 1.7 and 2.6 times the measured."}, "notes": ["BoltzTraP2 interpolated the bands from 5290 irreducible k-points. The sums over the Fermi surface are at 300 K, without spin–orbit coupling, averaged over magnetic domains. The plasma frequency is Drude's, unscreened. All electrons are taken to have one mean free path λ, which isn't calculated. Correlations that make electrons heavier are left out.", "These are the figures of the magnetic order that is given, and can change much with that order."], "caution": "The crystal's structure or ground state is in some doubt; see the notes after the results.", "values": {"plasma_frequency_eV": 2.66, "rms_fermi_velocity_1e5_m_per_s": 2.92, "resistivity_times_mean_free_path_1e-16_ohm_m2": 22.8, "lowest_plasma_frequency_eV": 2.33, "highest_plasma_frequency_eV": 2.82, "resistivity_times_mean_free_path_along_best_axis_1e-16_ohm_m2": 20.5, "resistivity_times_mean_free_path_along_worst_axis_1e-16_ohm_m2": 29.1, "spin_polarisation_of_current_percent": 2}, "structure": {"cell": {"a": 3.488, "c": 14.463}, "sites": [["Sc", "2g", 0, 0, 0.1324], ["Sc", "2g", 0, 0, 0.3905], ["Mg", "1c", 0.5, 0.5, 0], ["Mg", "2h", 0.5, 0.5, 0.2595], ["Ga", "1d", 0.5, 0.5, 0.5]], "relaxed_in": "r²SCAN", "starting_structure": "a calculated one from the Alexandria database"}, "ground_state": {"method": "r²SCAN", "program": "dft", "energy_above_hull_meV_per_atom": 27, "magnetic_order": "ferromagnetic", "kind_of_order_is_decided_in_this_method": false}, "notes_on_the_results": {"notes": ["The plasma frequency is 2.82 eV in the ab plane and 2.33 along c, with a root mean square of 2.66.", "The resistivity times λ is 20.5 × 10⁻¹⁶ Ω m² in the ab plane and 29.1 along c, with a harmonic mean of 22.8.", "The mean plasma frequency is 1.91 eV for the majority spin and 1.86 eV for the minority spin, which add in squares. In these sums the two spins have 0.41 and 0.29 states per eV and atom, with root-mean-square velocities of 2.74 and 3.15 × 10⁵ m/s. With one relaxation time, the current's spin polarisation is 2%, in favour of the majority spin.", "The remaining notes are on the crystal's structure and ground state.", "The magnetic order is undecided, since the lowest states are too close to rank with confidence. DFT often gives a metal weak moments that the real one lacks, so this one's may not be real."]}, "run_times": {"this_property": ["r²SCAN single point with band energies, 19 runs (16 atoms, 256 k-points, spin-polarised): from 37 s (bands at 51 k-points) to 2.0 min (bands at 755 k-points) on 16 vCPUs (AMD EPYC), summing to 27 min.", "BoltzTraP2, band interpolation and Boltzmann transport, 5 runs (16 atoms, 25 bands): from 5 s (121 irreducible k-points) to 22 s (1,890 irreducible k-points) on 4 vCPUs (Intel Xeon), summing to 48 s.", "BoltzTraP2, band interpolation and Boltzmann transport (16 atoms, 25 bands, 5,290 irreducible k-points): 2.0 min on 32 vCPUs (AMD EPYC).", "Together these used 8.4 vCPU-hours."]}}